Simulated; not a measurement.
{"conductor": "Cu (fcc)", "grain_boundary": "asymmetric 21.8° boundary (1 -5 3)/(1 -17 5) (Σ21)", "series": ["Asymmetric high-angle grain boundaries in Cu (fcc)", "The asymmetric 21.8° boundary (1 -5 3)/(1 -17 5) (Σ21) in cubic conductors"], "method_of_the_energies": "Plane-wave PAW DFT in our DFT code, at 0 K, without vibrations or spin–orbit coupling. The periodic cell has 144 atoms, and two boundaries about 15 Å apart, which an inversion makes alike. r²SCAN relaxed its atoms (to 0.015 eV/Å, on a coarser mesh, and without the program's test for saddles) and its third vector. The energies are single points on a mesh of 164 k-points in the whole zone, in 2 layers along the normal, with a Gaussian smearing of 0.15 eV extrapolated to none, and with the search for lower electronic states on. Those in PBEsol and RPBE are on r²SCAN's structures, scaled evenly to each method's own bulk volume. The plane waves fade out smoothly around 450 eV in r²SCAN, 450 eV in PBEsol and 450 eV in RPBE. The boundary's energy is the excess over the perfect crystal, on the same k-points in the plane, so that much of their error cancels.", "method_of_the_resistance": "Landauer transmission at zero bias between two semi-infinite perfect crystals, from plane-wave PAW DFT in our DFT code, in r²SCAN, PBEsol and LAK (the meta-GGA of Lebeda, Aschebrock and Kümmel), all on one structure. The junction's potential comes from a slab of 223 atoms, with about 15 Å or more of each crystal, k-points that span 38 Å or more, a Gaussian smearing of 0.1 eV and no search for lower electronic states. Each crystal's potential comes from a bulk run of its own. The plane waves fade out smoothly around 450 eV in r²SCAN, 360 eV in PBEsol and 570 eV in LAK. The conductance per area, G, is averaged over the electrons' energies at 300 K, with the atoms at rest, and is summed over 98 inequivalent k-points in r²SCAN, on a fixed mesh of 16×12. With G₁ and G₂ the perfect crystals' ballistic conductances, the specific resistance is 1/G − (1/G₁ + 1/G₂)/2, a formula that takes the arriving electrons' directions to be randomised. 1 fΩ m² is 10⁻¹⁵ Ω m². The junction is one boundary of the periodic cell, cut midway to the next on each side, and not relaxed again. The program's second, refined self-consistent run was left out.", "structure_found_by": "Learned potentials only proposed the structures. 2 independent searches, and one more from their best, made 4,614 trials on the learned NEP89 and PET-MAD-XS, many with annealing, that varied the grains' slide and the boundary's number of atoms. The learned PET-MAD ranked the best. r²SCAN relaxed 5 candidates, and this is the lowest that ended soundly, as the relaxation's mesh ranked them. No larger repeat was tried, and the search kept the boundary to a layer about 10 Å thick.", "tests": "These tests began from our usual meshes, which have a single layer of k-points along the normal. We tested one randomly drawn high-angle boundary in each of nine conductors, in r²SCAN. Grains about 1.7 times as thick changed the energy by at most 3%. Outside MoSi2, they changed the resistance by 4% in Cu and by under 2% in the rest. In six, 18 Å of each crystal in place of 11, and a finer sum over k-points, each changed the resistance by under 1%. MoSi2's changed by 7% with a longer slab and by 2% with a finer sum. Searches twice as long, from other seeds, changed the energy by at most 1.9% for eight boundaries in elemental metals and eight in compounds, but two of their resistances by 5 and 9%. For one boundary each in CoAl, RhAl, IrAl, NiSi and NiSi2, 22 Å of each crystal in place of 15 changed the resistance by at most 0.4%, though a crystal's potential had strayed by up to 0.5 eV. On 15 ordered grain boundaries in 11 conductors, 25 Å of each crystal in the slab changed the resistance by at most 0.5%. As a second code, SIESTA with TBtrans repeated 21 of our smaller general boundaries and faults in PBEsol, on the same structures and by the same formula. Of those, 9 had guests, and all were drawn at random. Our DFT code's whole resistance differed from SIESTA's by a median 0.9%, and by at most 19%.", "lab_check": "This method missed its lab check. As a share of what measured polycrystals show for each boundary crossed, which is itself uncertain by up to twofold, the median resistance of three to five clean general boundaries was about 110% in Al, 30% in Cu and 30% in Ni. Against less certain measurements it was about 110% in Ag, 50% in Au and 90% in Mo. In Zn the search gave too few boundaries to compare. Earlier studies by this method missed too, as real boundaries in bulk metals resisted more than the calculated ones. These energies haven't been compared with measurements.", "geometry": {"chosen": "At random, from the boundaries with unlike planes on the two sides that fit a small periodic cell, are turned by over 15° and lie over 10° from a symmetric one, leaving out those near Σ3 to Σ11. It stands for a general boundary, but isn't a draw from a real film's.", "lower grain": {"plane": "(1 -5 3)", "along_x": "[-1 -2 -3]"}, "upper grain": {"plane": "(1 -17 5)", "along_x": "[-2 -1 -3]"}, "disorientation_deg": 21.8, "that_smallest_equivalent_rotation's_axis_from_the_boundary's_normal_deg": 47, "sigma": 21, "largest_strain_of_either_grain_in_the_plane_percent": 0.0, "r²SCAN_lattice_constants_A": [3.576, 3.576, 3.576]}, "energy_J_m2": {"r²SCAN": 0.8, "PBEsol": 0.83, "RPBE": 0.65}, "second_code": {"about": "The energy in J/m², from r²SCAN single points without spin in both programs, on the same structures and the same coarser k-points. VASP's cutoff is 600 eV.", "our DFT code": 0.795, "VASP": 0.785, "difference_percent": -1.3}, "resistance": {"r²SCAN": {"specific_resistance_fOhm_m2": 0.137, "conductance_per_fOhm_m2": 0.991, "perfect_crystal's_ballistic_conductance_per_fOhm_m2": {"lower grain": 1.16, "upper grain": 1.14}, "percent_of_channels_reflected": {"lower grain": 14.2, "upper grain": 13.0}, "percent_that_must_reflect_for_want_of_a_channel_at_the_same_wavevector_of_this_cell": {"lower grain": 5.0, "upper grain": 3.0}, "change_in_the_resistance_on_every_other_k_point_percent": -1.5}, "PBEsol": {"specific_resistance_fOhm_m2": 0.137, "conductance_per_fOhm_m2": 0.9927, "perfect_crystal's_ballistic_conductance_per_fOhm_m2": {"lower grain": 1.16, "upper grain": 1.14}, "percent_of_channels_reflected": {"lower grain": 14.2, "upper grain": 13.1}, "percent_that_must_reflect_for_want_of_a_channel_at_the_same_wavevector_of_this_cell": {"lower grain": 5.0, "upper grain": 3.0}, "change_in_the_resistance_on_every_other_k_point_percent": -1.3}, "LAK": {"specific_resistance_fOhm_m2": 0.141, "conductance_per_fOhm_m2": 0.9863, "perfect_crystal's_ballistic_conductance_per_fOhm_m2": {"lower grain": 1.15, "upper grain": 1.14}, "percent_of_channels_reflected": {"lower grain": 14.6, "upper grain": 13.2}, "percent_that_must_reflect_for_want_of_a_channel_at_the_same_wavevector_of_this_cell": {"lower grain": 5.0, "upper grain": 3.0}, "change_in_the_resistance_on_every_other_k_point_percent": -1.7}}, "its_range_across_methods_as_percent_of_their_mean": 2.6, "resistivity_that_one_such_boundary_across_a_line_every_10_nm_would_add_uOhm_cm": {"r²SCAN": 1.37, "PBEsol": 1.37, "LAK": 1.41}, "resistance_over_that_of_a_wall_that_scatters_every_electron_at_random": {"r²SCAN": 0.16, "PBEsol": 0.16, "LAK": 0.16}, "the_boundary": {"about": "In r²SCAN, against the perfect crystal with as many atoms. An atom is disturbed if its dozen or so nearest neighbours lie, as a root mean square, over 0.25 Å from their places on either side.", "repeat's_area_A2": 56.7, "excess_volume_A3_per_A2": 0.17, "disturbed_atoms_per_nm2": 33.5, "thickness_of_their_layer_A": 4.4, "change_in_pairs_within_3.05_A_per_nm2": {"Cu–Cu": -12.3}, "shortest_distances_A": {"Cu–Cu": {"here": 2.3, "in_the_bulk": 2.53}}, "roomiest_hole's_distance_to_its_atoms_A": {"here": 1.95, "in_the_bulk": 1.79}}, "structure": {"repeat_in_the_plane_A": [[6.6894, 0.0, 0.0], [3.3447, 8.4804, 0.0]], "lower_crystal": {"fills_the_heights_below_A": -0.302, "vectors_A": [[3.3447, 2.8268, 0.0], [-3.3447, 2.8268, 0.0], [2.3891, 0.5654, 0.6044]], "atoms_A": [["Cu", 0.0, 0.0, 0.0]]}, "atoms_between_A": [["Cu", 6.699, 5.644, -0.048], ["Cu", 0.0, 0.0, 0.0], ["Cu", 3.335, 2.836, 0.048], ["Cu", 5.733, 3.394, 0.564], ["Cu", 2.391, 0.576, 0.621], ["Cu", 9.084, 6.207, 0.626], ["Cu", 4.779, 1.128, 1.182], ["Cu", 8.122, 3.967, 1.215], ["Cu", 4.781, 6.778, 1.225], ["Cu", 7.179, 7.326, 1.77], ["Cu", 7.178, 1.718, 1.793], ["Cu", 3.806, 4.518, 1.88], ["Cu", 6.212, 5.073, 2.36], ["Cu", 9.57, 7.91, 2.422], ["Cu", 2.863, 2.292, 2.488], ["Cu", 5.253, 2.821, 2.962], ["Cu", 1.923, 0.009, 2.997], ["Cu", 8.611, 5.652, 3.083], ["Cu", 4.284, 0.538, 3.54], ["Cu", 7.691, 3.438, 3.654], ["Cu", 4.268, 6.175, 3.665], ["Cu", 6.665, 6.729, 4.142], ["Cu", 6.745, 1.173, 4.18], ["Cu", 3.302, 4.024, 4.543], ["Cu", 5.743, 4.447, 4.717], ["Cu", 9.036, 7.44, 4.861], ["Cu", 2.365, 1.75, 4.931], ["Cu", 4.814, 2.129, 5.276], ["Cu", 4.748, 7.869, 5.303], ["Cu", 8.066, 5.294, 5.614], ["Cu", 6.97, 8.416, 5.862], ["Cu", 7.279, 2.974, 6.096], ["Cu", 5.827, 6.082, 6.465], ["Cu", 6.652, 0.612, 6.622], ["Cu", 3.351, 6.441, 6.885], ["Cu", 5.09, 3.747, 6.962], ["Cu", 2.719, 4.028, 7.253], ["Cu", 4.577, 1.299, 7.502], ["Cu", 2.17, 1.659, 7.605], ["Cu", 7.752, 7.126, 7.639], ["Cu", 7.147, 4.716, 7.998], ["Cu", 5.189, 7.783, 8.084], ["Cu", 6.589, 2.317, 8.453], ["Cu", 4.719, 5.364, 8.666], ["Cu", 9.507, 8.286, 8.864], ["Cu", 4.147, 2.946, 9.119], ["Cu", 2.373, 5.804, 9.211], ["Cu", 3.69, 0.384, 9.475], ["Cu", 1.822, 3.396, 9.609], ["Cu", 6.646, 6.44, 9.804], ["Cu", 1.36, 0.975, 10.0], ["Cu", 6.138, 4.007, 10.243], ["Cu", 4.261, 7.022, 10.44], ["Cu", 5.637, 1.537, 10.633], ["Cu", 3.749, 4.579, 10.893], ["Cu", 8.537, 7.548, 11.039], ["Cu", 3.251, 2.107, 11.273], ["Cu", 8.056, 5.112, 11.439], ["Cu", 6.142, 8.134, 11.664], ["Cu", 7.563, 2.668, 11.841], ["Cu", 5.676, 5.696, 12.052], ["Cu", 0.407, 0.23, 12.244], ["Cu", 5.182, 3.236, 12.458], ["Cu", 3.277, 6.264, 12.668], ["Cu", 4.707, 0.782, 12.858], ["Cu", 2.787, 3.803, 13.074], ["Cu", 7.579, 6.813, 13.264], ["Cu", 2.313, 1.352, 13.474], ["Cu", 7.095, 4.367, 13.661], ["Cu", 5.186, 7.387, 13.872], ["Cu", 6.619, 1.92, 14.065], ["Cu", 4.706, 4.937, 14.269], ["Cu", 9.486, 7.953, 14.471], ["Cu", 4.228, 2.485, 14.675]], "upper_crystal": {"fills_the_heights_above_A": 14.775, "vectors_A": [[-6.6894, 0.0, 0.0], [3.3447, -8.4804, 0.0], [-1.9113, 3.0153, 0.2015]], "atoms_A": [["Cu", 4.228, 2.485, 14.675]]}}, "run_times": ["r²SCAN relaxation of the bulk, in our DFT code (1 atoms): 6 s on 16 vCPUs (AMD EPYC).", "search for the boundary's low forms, on the learned potentials NEP89, PET-MAD-XS and PET-MAD, 3 runs: 1,838 to 1,854 s each on 32 vCPUs (AMD EPYC, Intel Xeon).", "r²SCAN relaxation of a form of the boundary, in our DFT code, 5 runs (144 to 148 atoms): 24 to 37 s each on one H100.", "r²SCAN single points of the grains' perfect crystals, in our DFT code (1 atoms): 34 s on 16 vCPUs (Intel Xeon).", "r²SCAN single point of the bicrystal, in our DFT code (144 atoms): 68 s on one H100.", "r²SCAN single points of the grains' perfect crystals, in our DFT code (1 atoms): 19 s on one H100.", "PBEsol relaxation of the bulk, in our DFT code (1 atoms): 6 s on 16 vCPUs (AMD EPYC).", "PBEsol single point of the bicrystal, in our DFT code (144 atoms): 48 s on one H100.", "PBEsol single points of the grains' perfect crystals, in our DFT code (1 atoms): 13 s on one H100.", "RPBE relaxation of the bulk, in our DFT code (1 atoms): 6 s on 16 vCPUs (AMD EPYC).", "RPBE single point of the bicrystal, in our DFT code (144 atoms): 126 s on one H100.", "RPBE single points of the grains' perfect crystals, in our DFT code (1 atoms): 13 s on one H100.", "r²SCAN transmission in our DFT code (223 atoms): 97 s on one H100.", "PBEsol transmission in our DFT code (223 atoms): 84 s on one H100.", "LAK transmission in our DFT code (223 atoms): 117 s on one H100."]}